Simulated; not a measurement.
{"subject": "Diffusion of one Si adatom on TiN(111), with a full layer of O in the places of the next N", "series": ["Adatoms on TiN(111), with a full layer of O in the places of the next N, in which the adatom changes"], "substrate": "The cell has Ti₄₈N₃₆O₂₄ and one adatom, in 10.35 × 10.35 Å at 120°, and is 24.7 Å high. The slab was cut from the bulk crystal, with 7 atomic layers, of which 4 are Ti. The lowest 3 are held at the bulk's places. A held layer of O covers its back. Its lattice constants are r²SCAN+rVV10's. The full, ordered layer is an idealised ending. The clean slab was relaxed in each semilocal method, also from one random shake, which found nothing lower by over 0.02 eV.", "method": {"r²SCAN+rVV10": "Plane-wave PAW in the DFT code, with a cutoff of 570 eV (the middle of a smooth one), 3 × 3 k-points centred on Γ, Gaussian smearing of 0.15 eV extrapolated to zero, and a dipole correction. Sites and saddles were run without spin, unless a test of each found a lower magnetic state. Each site and saddle is converged to 0.03 eV/Å on DFT's own forces, and each saddle's DFT curvature along its path is negative or nearly zero, unless a doubt says otherwise. Forces had an SCF tolerance of 1e-6 eV an atom, which is looser than the default. Each energy had the default, and the program's search for lower electronic states.", "rev-vdW-DF2": "Converged in the same way in the same cell, with a cutoff of 510 eV. Its points began at r²SCAN+rVV10's, and it had no search of its own for other sites or paths.", "RPBE": "Converged in the same way in the same cell, with a cutoff of 510 eV. Its points began at r²SCAN+rVV10's, and it had no search of its own for other sites or paths.", "search": "The learned potential PET-MAD-S v1.6.0 and then PET-OMAD-S v1.0.0, corrected to this case's 13 r²SCAN+rVV10 points, proposed the structures. From 6 unlike places it found 2 sites and traced 2 paths between sites. Exchange with the surface's atoms isn't covered. Every energy here is DFT's, but which sites a saddle joins, and the stability of each point in other directions, rest on that corrected potential.", "left_out": "The energies have no zero-point or thermal part, and no spin–orbit coupling. The cell is neutral, and the surface has no defects but those named."}, "known_errors": ["Against 87 measured barriers on flat faces, mostly of metals, r²SCAN+rVV10's median error is 26% (0.08 eV), more often too high than too low, which misses our mark of 20%. Between cases that share an adatom or a substrate and differ by over 0.1 eV, it has the right order in 169 of 186 pairs, with a mean error of 47% of the mean difference. The measurements have errors too, and those of different laboratories sometimes differ severalfold. Only 9 of them aren't on metals (Ge(001), Si(001), TiO2(110), graphene), and there the median error is 31% (0.09 eV), or 26% in PBEsol.", "Against 26 measured adsorption energies of metal atoms, nearly all on metals, r²SCAN+rVV10's median error is 26% (0.53 eV; always guessing the measured median gives 15%), and it binds too strongly in 21. That misses our mark of 10%.", "A harder search from other starts, begun on another potential, was made for 19 random cases of this sort (4 slower ones, on the less symmetric faces above all, had not ended, and may do worse). It changed 1 of 18 barriers by over 0.03 eV (+0.12 eV), and 3 more had a value in only one of the searches. Rearranged structures are only met by chance, and it met one over 0.1 eV below the usual search's lowest in 4 of those cases. In one its lowest site was 0.1 eV (3%) lower.", "Thicker or wider slabs of this sort weren't tried with an adatom."], "meanings": "An adsorption energy is from the clean slab and the free atom, and is negative where the atom binds. A barrier for hopping is the highest saddle on the lowest route that was found from the adatom's lowest site to a copy of it, less that site's energy. A structure counts as rearranged, and not as a site, if an atom of the slab has left its place, or if the adatom lies over 2 Å below where it would touch the slab from above (by covalent radii).", "energies_eV": {"barrier for hopping, in the easiest direction": {"r²SCAN+rVV10": 0.27, "rev-vdW-DF2": 0.221, "RPBE": 0.227}, "adsorption energy": {"r²SCAN+rVV10": -3.874, "rev-vdW-DF2": -4.098, "RPBE": -3.469}}, "agreement_between_methods": ["The barrier for hopping spans 0.049 eV among these 3 methods, or 20% of their mean size.", "The adsorption energy spans 0.629 eV among these 3 methods, or 16% of their mean size.", "They agree on the sign of each energy that more than one of them gives."], "rates_per_second": {"about": "At 25, 100, 250 and 400 °C, for crossing one copy of that saddle from the site that its barrier counts from, by transition-state theory with no tunnelling or recrossing. Every method takes r²SCAN+rVV10's prefactors, which treat the adatom alone, on a held slab, as a quantum harmonic oscillator. The prefactors haven't been checked against measurements, and an error of 0.1 eV in a barrier changes a rate 49-fold at 25 °C and 5.6-fold at 400 °C.", "hopping, in the easiest direction": {"prefactor": "6.1e12, 6.1e12, 6.1e12, 6.1e12 (from vibrations of 8.2, 8.2 and 12.3 THz at the site, and 9.7 and 14.0 THz across the saddle)", "r²SCAN+rVV10": "1.7e8, 1.4e9, 1.5e10, 5.8e10", "rev-vdW-DF2": "1.1e9, 6.3e9, 4.5e10, 1.3e11", "RPBE": "8.8e8, 5.2e9, 3.9e10, 1.2e11", "fastest_over_slowest": "6.7, 4.6, 3, 2.3"}}, "routes_in_r²SCAN+rVV10": {"barrier for hopping, in the easiest direction": "Routes of this height span the whole plane. On the corrected potential one of them has 2 moves, of 1.7 and 1.7 Å, and advances by (2.6, -1.5) Å."}, "sites_and_saddles_in_r²SCAN+rVV10": {"lowest site": {"nearest_neighbours_A": "3 O at 1.84, 3 Ti at 2.89", "height_over_the_clean_slab's_outermost_atom_A": 1.23, "most_displaced_atom_of_the_slab": "O, by 0.28 Å", "adatom's_Bader_charge_e": 1.8, "adatom's_Hirshfeld_moment_muB": 0.0, "change_in_the_work_function_eV": -0.23, "atoms_around_the_adatom_A": "Si 0.00 0.00 0.00; O -1.50 0.00 -1.06; O 0.75 -1.30 -1.06; O 0.75 1.30 -1.06; Ti -0.89 -1.53 -2.28; Ti -0.88 1.53 -2.28; Ti 1.77 0.00 -2.28; N 0.00 0.00 -3.44; O -1.72 -2.98 -1.22; O 3.44 0.00 -1.22; O -1.72 2.98 -1.22; Ti 1.73 -3.00 -2.18; Ti -3.46 0.00 -2.18; Ti 1.73 3.00 -2.18"}, "saddle of the hop": {"energy_over_the_lowest_site_eV": 0.27, "nearest_neighbours_A": "2 O at 1.76, 1 O at 2.39, 1 Ti at 2.59", "height_over_the_clean_slab's_outermost_atom_A": 1.33, "most_displaced_atom_of_the_slab": "Ti, by 0.30 Å", "adatom's_Bader_charge_e": 1.68, "adatom's_Hirshfeld_moment_muB": 0.0, "change_in_the_work_function_eV": -0.47, "adatom's_rough_share_of_the_motion_along_the_path": 0.79, "atoms_around_the_adatom_A": "Si 0.00 0.00 0.00; O -0.40 -1.28 -1.14; O -0.40 1.29 -1.14; O 2.02 0.00 -1.28; Ti 0.45 0.00 -2.55; O -3.02 0.00 -1.30; Ti -2.20 -1.50 -2.29; Ti -2.20 1.50 -2.29; N -1.34 0.00 -3.54; Ti 0.42 -3.01 -2.27; Ti 0.42 3.02 -2.27; O 2.13 -2.96 -1.31; O 2.13 2.96 -1.31; Ti 3.00 -1.47 -2.24; Ti 3.01 1.48 -2.24; N 1.30 -1.52 -3.54; N 1.30 1.53 -3.54"}, "other site 1": {"energy_over_the_lowest_site_eV": 0.187, "nearest_neighbours_A": "3 O at 1.87, 1 Ti at 2.52", "height_over_the_clean_slab's_outermost_atom_A": 1.25, "most_displaced_atom_of_the_slab": "Ti, by 0.34 Å", "adatom's_Bader_charge_e": 1.75, "adatom's_Hirshfeld_moment_muB": 0.0, "change_in_the_work_function_eV": -0.32, "atoms_around_the_adatom_A": "Si 0.00 0.00 0.00; O 1.50 0.00 -1.11; O -0.75 1.30 -1.11; O -0.75 -1.30 -1.11; Ti 0.00 0.00 -2.52; O 1.71 2.96 -1.22; O 1.71 -2.96 -1.22; O -3.42 0.00 -1.22; Ti -0.01 3.00 -2.18; Ti 2.60 1.49 -2.18; Ti 2.60 -1.49 -2.18; Ti -0.01 -3.00 -2.18; Ti -2.59 1.51 -2.18; Ti -2.59 -1.51 -2.18; N 0.88 1.53 -3.47; N 0.88 -1.53 -3.47; N -1.77 0.00 -3.47"}}, "clean_surface": {"work_function_eV": {"r²SCAN+rVV10": 5.64, "rev-vdW-DF2": 5.91, "RPBE": 5.61}, "top_layer's_d_band_centre_from_the_Fermi_level_eV": {"r²SCAN+rVV10": {"Ti": 0.68}}}, "free_atom": {"moment_muB": {"r²SCAN+rVV10": 2.0, "rev-vdW-DF2": 2.0, "RPBE": 2.0}}, "run_times": ["r²SCAN+rVV10 relaxation of a clean slab (108 atoms): 578 s on 16 vCPUs (AMD EPYC).", "search for sites and paths on the learned potential PET-MAD-S v1.6.0 (109 atoms): 151 s on 8 vCPUs (AMD EPYC).", "r²SCAN+rVV10 single points that steer the search in the DFT code (109 atoms): 419 s on 16 vCPUs (Intel Xeon).", "search for sites and paths on the learned potential PET-OMAD-S v1.0.0, corrected to the DFT points so far, 2 runs (109 atoms): 113 to 119 s each on 8 vCPUs (AMD EPYC, Intel Xeon).", "r²SCAN+rVV10 points that settle a minimum, and its search for lower states, in the DFT code, 2 runs (109 atoms): 1,143 to 1,276 s each on 16 vCPUs (AMD EPYC 9755, Intel Xeon).", "r²SCAN+rVV10 points that settle a saddle, and its search for lower states, in the DFT code (109 atoms): 1,344 s on 16 vCPUs (Intel Xeon 6975P-C).", "r²SCAN+rVV10 single point of a clean slab, with the search for lower states, in the DFT code (108 atoms): 621 s on 16 vCPUs (AMD EPYC).", "r²SCAN+rVV10 states of a free atom in the DFT code (1 atoms): 167 s on 8 vCPUs (AMD EPYC).", "r²SCAN+rVV10 single points for the adatom's vibrations in the DFT code, 2 runs (109 atoms): 261 to 424 s each on 16 vCPUs (AMD EPYC, Intel Xeon).", "rev-vdW-DF2 relaxation of a clean slab, 2 runs (108 atoms): 31 to 286 s each on 16 vCPUs (AMD EPYC).", "rev-vdW-DF2 single point of a clean slab, with the search for lower states, in the DFT code (108 atoms): 261 s on 16 vCPUs (AMD EPYC).", "rev-vdW-DF2 states of a free atom in the DFT code (1 atoms): 146 s on 8 vCPUs (AMD EPYC).", "rev-vdW-DF2 points that settle a minimum, and its search for lower states, in the DFT code, 2 runs (109 atoms): 381 to 697 s each on 16 vCPUs (Intel Xeon, Intel Xeon Platinum 8488C).", "rev-vdW-DF2 points that settle a saddle, and its search for lower states, in the DFT code (109 atoms): 389 s on 16 vCPUs (AMD EPYC).", "RPBE relaxation of a clean slab, 2 runs (108 atoms): 24 to 261 s each on 16 vCPUs (AMD EPYC).", "RPBE single point of a clean slab, with the search for lower states, in the DFT code (108 atoms): 226 s on 16 vCPUs (AMD EPYC).", "RPBE states of a free atom in the DFT code (1 atoms): 94 s on 8 vCPUs (AMD EPYC 9755).", "RPBE points that settle a minimum, and its search for lower states, in the DFT code, 2 runs (109 atoms): 263 to 444 s each on 16 vCPUs (AMD EPYC, Intel Xeon).", "RPBE points that settle a saddle, and its search for lower states, in the DFT code (109 atoms): 642 s on 16 vCPUs (Intel Xeon)."]}